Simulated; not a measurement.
{"formula": "CrCuAu6", "space_group": "P4/mmm", "property": "magnetic ground state among collinear orders", "method": {"name": "r²SCAN", "program": "dft", "known_error": "On metals of V to Ni other than oxides and halides in our tests, it told rightly whether a magnet has a net moment or is an antiferromagnet in 82 of 96, made strong magnets' net moments 14% too large on average, and gave moments to 13 of 22 that have no magnetic order. Its competing phases and elements may have used any of our builds. Put on one zero, their energies agreed within 0.13 meV per atom in nine of ten, but about one magnetic run in fifty ended in another state."}, "notes": ["The moments are spins alone, and a site's is that within a sphere whose radius is about 0.4 of its atom's shortest bond.", "A label such as Au1 counts that element's sites, in the structure's order.", "The values with spin–orbit coupling rest on a further run, with no atom moved and the spins started along c. All the others leave it out.", "Moments that are too large can reverse the polarisation's sign, as they do in iron.", "r²SCAN puts the magnetic metals Cr, Fe and Co too low in energy beside many of their compounds, so one that has been made can seem unstable, most of all where that element is among its competing phases.", "In our tests r²SCAN made most magnetic metals' net moments too large, a few by over half. A weak moment can be several times too large, and even a large one may not be real."], "caution": "Some of these results are doubtful; see the notes after them.", "structure": {"cell": {"a": 4.078, "c": 7.98}, "sites": [["Cr", "1a", 0, 0, 0], ["Cu", "1b", 0, 0, 0.5], ["Au", "1c", 0.5, 0.5, 0], ["Au", "1d", 0.5, 0.5, 0.5], ["Au", "4i", 0, 0.5, 0.2545]], "relaxed_in": "r²SCAN", "starting_structure": "a calculated one from the Alexandria database"}, "values": {"magnetic_order": "ferromagnetic", "kind_of_order_is_decided_in_this_method": true, "net_moment_μB_per_formula_unit": 4.57, "magnetisation_T": 0.4, "site_moments_μB": {"Cr": 3.88, "Au1": 0.09, "Au2": 0.05, "Au3": 0.07}, "spin_polarisation_at_fermi_level_percent": -20, "with_spin_orbit": {"sizes_of_spin_moments_μB": {"Cr": 3.85}, "net_spin_moment_μB_per_formula_unit": 4.44}, "without_it_on_the_same_k_points": {"sizes_of_spin_moments_μB": {"Cr": 3.87}, "net_spin_moment_μB_per_formula_unit": 4.45}, "list_of_orders": [{"order": "parallel spins", "energy_meV_per_magnetic_atom": 0}, {"order": "spins opposed in none of the Cr–Cr pairs at 4.08 Å and half at 7.98 Å", "energy_meV_per_magnetic_atom": 17.8}, {"order": "spins opposed in all of the Cr–Cr pairs at 4.08 Å and all at 7.98 Å", "energy_meV_per_magnetic_atom": 36}, {"order": "spins opposed in all of the Cr–Cr pairs at 4.08 Å and none at 7.98 Å", "energy_meV_per_magnetic_atom": 42}]}, "ground_state": {"method": "r²SCAN", "program": "dft", "energy_above_hull_meV_per_atom": 29}, "notes_on_the_results": {"notes": ["By their coarse meshes of k-points, the list's energies can be several meV off.", "The polarisation is averaged over about 0.1 eV, and is negative since it favours the minority spin.", "This is the lowest state found from seven collinear starts. The list's distances and energies, per Cr, are from rougher runs with fewer k-points, on the structure relaxed from parallel spins. With the two compared states relaxed and with the full k-points, the best other state of short period (spins opposed in all of the pairs at 4.08 Å and all at 7.98 Å) lies 37 meV per Cr higher. An order that turns over less often, as with two layers up and two down, or unevenly, as with one spin in four, lies closer to parallel spins, at +15.8 meV per Cr with the full k-points, but isn't counted as the best other state. The list leaves out further states, from +43 up."]}}